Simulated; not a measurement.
{"formula": "C2H14F2Fe2N2O10S2", "space_group": "P-1", "property": "dielectric response", "method": {"name": "r²SCAN+U+rVV10 (U = 2.5 eV on Fe) finite displacements for the vibrations and the Born charges, by forces and Berry phases, and HSE06 perturbation theory for the electronic permittivity, at 0 K, in its magnetic order", "program": "dft", "known_error": "In our tests of this method on magnetic insulators in which HSE06 gave a value, most of them with a U, the electronic permittivity was typically 5% from the measured one (12 crystals, whose mean errors reached 10%), and the static one typically 7% (15, many measured at room temperature, whose mean errors reached 21%), but no tested crystal was molecular or hydrogen-bonded or was made of layers or chains."}, "notes": ["Perturbation theory here doesn't take r²SCAN with spin, so the electronic permittivity is HSE06's, on the same structure.", "Harmonic stretches of bonds to H lie several per cent above the real ones.", "Any group that turns in the real crystal, and would add to the static permittivity, is held here in one orientation.", "The indices and the reflectance, at normal incidence, hold well below the gap and above the vibrations, and the polarisability is by Clausius and Mossotti's relation. A single permittivity is a mean over directions, and the single index and the reflectance follow from the mean electronic permittivity. The principal indices are listed lowest first, and the birefringence is their spread.", "Tensors have x along a and y in the plane of a and b, and a Born tensor is that of the atom at its site's listed position, with a row for each direction of the field. An element's sites are numbered in the structure's order.", "The listed frequencies are harmonic, at Γ and transverse, with each degenerate set given once. Stability away from Γ wasn't calculated.", "The remaining notes are on the crystal's structure and ground state.", "In our tests on oxides, the gap in r²SCAN with a U missed measured ones by 0.5 eV on average, and was about as often too wide as too narrow.", "r²SCAN+U+rVV10 can choose the wrong magnetic order, or give one to a crystal that really has none."], "values": {"static_permittivity": 5.82, "electronic_permittivity": 2.44, "ionic_permittivity": 3.38, "refractive_index": 1.56, "principal_refractive_indices": [1.551, 1.56, 1.579], "birefringence": 0.028, "reflectance_below_the_gap": 0.048, "electronic_polarisability_Å3_per_formula_unit": 23.1, "static_permittivity_tensor": [[6.15, 0.52, 0.53], [0.52, 6.06, -0.05], [0.53, -0.05, 5.25]], "electronic_permittivity_tensor": [[2.43, 0, 0], [0, 2.49, -0.01], [0, -0.01, 2.41]], "born_charges_e": [{"site": "N", "mean": -0.68, "tensor": [[-0.69, 0.03, -0.07], [0.01, -0.65, 0.15], [0.01, 0.06, -0.69]]}, {"site": "H1", "mean": 0.55, "tensor": [[0.9, 0.14, 0.35], [0.17, 0.23, 0.08], [0.48, 0.06, 0.52]]}, {"site": "H2", "mean": 0.52, "tensor": [[0.29, -0.1, 0.09], [-0.13, 0.52, -0.46], [0.08, -0.31, 0.74]]}, {"site": "H3", "mean": 0.06, "tensor": [[0.01, -0.01, 0.02], [0.03, 0.08, 0.01], [0.06, 0.02, 0.08]]}, {"site": "H4", "mean": 0.07, "tensor": [[0.05, 0, -0.03], [-0.02, 0.05, 0.02], [-0.06, 0.03, 0.11]]}, {"site": "H5", "mean": 0.51, "tensor": [[0.74, -0.12, -0.32], [-0.17, 0.25, 0.03], [-0.45, 0.01, 0.53]]}, {"site": "H6", "mean": 0.55, "tensor": [[0.64, 0.3, 0.04], [0.36, 0.66, 0.03], [0.06, 0.05, 0.35]]}, {"site": "H7", "mean": 0.54, "tensor": [[0.4, -0.03, -0.02], [-0.04, 0.82, 0.02], [-0.02, -0.04, 0.4]]}, {"site": "Fe1", "mean": 2.29, "tensor": [[2.17, 0.08, -0.13], [0.07, 2.63, 0.02], [-0.12, 0, 2.08]]}, {"site": "Fe2", "mean": 2.38, "tensor": [[2.37, -0.08, 0.24], [0.13, 2.48, -0.04], [-0.11, 0, 2.28]]}, {"site": "C", "mean": 0.34, "tensor": [[0.19, 0.02, -0.01], [0.02, 0.62, 0.08], [-0.02, 0.04, 0.2]]}, {"site": "O1", "mean": -1.66, "tensor": [[-1.18, 0.27, 0.19], [0.34, -2.49, -0.4], [0.11, -0.36, -1.32]]}, {"site": "O2", "mean": -1.46, "tensor": [[-2.16, 0.28, -0.41], [0.32, -1.03, 0.07], [-0.37, 0.1, -1.21]]}, {"site": "O3", "mean": -1.51, "tensor": [[-1.55, -0.54, 0.57], [-0.5, -1.67, 0.44], [0.47, 0.42, -1.3]]}, {"site": "O4", "mean": -1.0, "tensor": [[-1.0, -0.1, -0.2], [-0.13, -1.08, 0.05], [-0.19, 0.09, -0.92]]}, {"site": "O5", "mean": -1.59, "tensor": [[-1.45, 0, -0.17], [0.04, -1.01, -0.18], [-0.28, -0.06, -2.31]]}, {"site": "S", "mean": 3.62, "tensor": [[3.5, 0.12, -0.15], [-0.16, 3.83, 0.11], [0.13, -0.09, 3.54]]}, {"site": "F", "mean": -1.18, "tensor": [[-0.96, -0.28, 0.05], [-0.26, -1.71, -0.03], [0.1, -0.01, -0.88]]}], "infrared_active_frequencies_cm-1": [85, 92, 110, 122, 130, 137, 153, 167, 174, 181, 192, 194, 200, 225, 247, 274, 330, 344, 376, 422, 440, 452, 485, 500, 584, 624, 632, 713, 773, 780, 983, 1032, 1059, 1072, 1092, 1126, 1129, 1374, 1392, 1493, 1551, 1625, 1657, 1671, 3100, 3137, 3167, 3194, 3259, 3532, 3617], "permittivity_that_each_adds": [0.21, 0.09, 0.07, 0.08, 0.02, 0.04, 0.23, 0.19, 0.29, 0.05, 0.31, 0.09, 0.13, 0.13, 0.39, 0.14, 0.04, 0.08, 0.04, 0.03, 0.13, 0.01, 0.01, 0.08, 0.03, 0.02, 0.02, 0.08, 0.01, 0.0, 0.01, 0.03, 0.02, 0.05, 0.06, 0.08, 0.02, 0.0, 0.0, 0.0, 0.01, 0.01, 0.0, 0.0, 0.0, 0.02, 0.0, 0.01, 0.01, 0.01, 0.01], "other_optical_frequencies_cm-1": [78, 89, 99, 125, 134, 146, 167, 176, 187, 195, 211, 233, 250, 299, 420, 435, 462, 474, 483, 490, 589, 619, 636, 746, 777, 947, 955, 985, 1071, 1086, 1112, 1151, 1256, 1280, 1367, 1454, 1480, 1554, 1622, 1661, 1670, 3087, 3132, 3147, 3193, 3259, 3527, 3619], "highest_polar_longitudinal_frequency_cm-1": 3634}, "structure": {"cell": {"a": 4.958, "b": 7.272, "c": 9.082, "alpha": 72.37, "beta": 85.72, "gamma": 72.39}, "sites": [["N", "2i", 0.0864, 0.219, 0.5484], ["H", "2i", 0.07, 0.7882, 0.5175], ["H", "2i", 0.1106, 0.1062, 0.652], ["H", "2i", 0.1922, 0.5613, 0.3651], ["H", "2i", 0.1673, 0.4176, 0.6538], ["H", "2i", 0.277, 0.194, 0.4919], ["H", "2i", 0.4602, 0.9494, 0.1695], ["H", "2i", 0.4708, 0.7414, 0.1533], ["Fe", "1a", 0, 0, 0], ["Fe", "1c", 0, 0.5, 0], ["C", "2i", 0.0091, 0.4187, 0.5762], ["O", "2i", 0.2874, 0.9033, 0.8256], ["O", "2i", 0.2483, 0.3133, 0.2056], ["O", "2i", 0.3548, 0.5477, 0.8524], ["O", "2i", 0.343, 0.8613, 0.1746], ["O", "2i", 0.3887, 0.7834, 0.6014], ["S", "2i", 0.4456, 0.7267, 0.77], ["F", "2i", 0.0856, 0.2577, 0.9263]], "relaxed_in": "r²SCAN+U+rVV10 (U = 2.5 eV on Fe)", "starting_structure": "a measured one from the Crystallography Open Database"}, "ground_state": {"method": "r²SCAN+U+rVV10", "program": "dft", "energy_above_hull_meV_per_atom": 53, "magnetic_order": "ferrimagnetic"}, "notes_on_the_results": {"notes": ["Light that passes straight through the layers has indices of 1.560 and 1.578, which differ by 0.018.", "For a field straight across the layers the static permittivity is 5.25. Of the 3.38 that the ions add to the mean permittivity, 0.39 comes from the vibration at 247 cm⁻¹ (kinetic energy 33% Fe, 26% O and 21% N), 0.31 from that at 192 cm⁻¹ (37% O, 15% C, 14% N, 12% F and 11% Fe) and 0.29 from that at 174 cm⁻¹ (37% O, 27% F, 18% Fe and 13% H). The lowest vibration that adds 0.1 or more is at 85 cm⁻¹ (51% O, 15% N and 14% Fe), and adds 0.21. The polar vibrations' mean frequency, weighted by what each adds and taken over inverse squares, is 175 cm⁻¹.", "The lowest optical vibration's kinetic energy is 34% O, 30% H, 17% C and 16% F, and the highest one's 93% H.", "The structure's symmetry forbids piezoelectricity.", "For comparison, the crystal was relaxed again and calculated wholly in PBEsol, with a U of 3.5 eV on Fe, without dispersion forces. Its volume there is 2.7% larger. Its gap on the k-mesh is then 3.40 eV. That gives a mean electronic permittivity of 2.61 and a static one of 6.76, with the lowest vibration at 80 cm⁻¹. That relaxation, and any run in PBEsol with phonons or Berry phases, count in this record's times, but not in its values.", "The remaining notes are on the crystal's structure and ground state.", "Its opposed Fe moments are equal, as in an antiferromagnet, and it counts as ferrimagnetic only because no symmetry relates their sites."]}, "run_times": {"this_property": ["r²SCAN+U+rVV10 finite-difference Γ-point phonons with their ground state (34 atoms, 36 k-points, spin-polarised): 42 min on 16 vCPUs (Intel Xeon).", "r²SCAN+U+rVV10 single point with Berry-phase polarisation, 103 runs (34 atoms, 60 k-points, spin-polarised): 15 s to 1.8 min each on 16 vCPUs, summing to 57 min.", "HSE06 single point (34 atoms, 12 k-points, spin-polarised): 3.0 min on 16 vCPUs (AMD EPYC).", "HSE06 DFPT permittivity and Born charges with their ground state (34 atoms, 12 k-points, further k-points of its own for the field's response, spin-polarised): 6.7 min on 32 vCPUs (Intel Xeon).", "PBEsol+U single point, 2 runs (34 atoms, 36 k-points, spin-polarised): 7 to 16 s each on 16 vCPUs.", "PBEsol+U search for the lowest filling of the orbitals (34 atoms, 12 k-points, spin-polarised, light settings): 18 s on 4 vCPUs (AMD EPYC).", "PBEsol+U relaxation, 2 runs (34 atoms, spin-polarised): 26 s (36 k-points, 11 steps) and 46 s (140 k-points, 2 steps) on 16 vCPUs.", "PBEsol+U single point with band energies, 2 runs (34 atoms, 140 k-points, spin-polarised): 22 s (bands at 45 k-points) and 30 s (bands at 130 k-points) on 16 vCPUs (AMD EPYC).", "PBEsol+U DFPT Γ-point phonons, permittivity and Born charges with their ground state (34 atoms, 36 k-points, spin-polarised): 53 min on 16 vCPUs (Intel Xeon).", "Together these used 45 vCPU-hours."]}}